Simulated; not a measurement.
{"material": "amorphous Ta₆₄Y₃₁Ti₅ oxide", "nominal_atomic_percent": {"O": 68.4, "Ta": 20.22, "Ti": 1.58, "Y": 9.79}, "how_its_cells_were_made": "The learned potential PET-MAD-S 1.6 cooled 6 melts of about 100 atoms (starting temperature 4400 to 4500 K) at 96 to 99 K/ps, with its pressure corrected to DFT's, to 45% of their starting temperature, and then to 300 K in a few ps. VASP, in r²SCAN+rVV10 without spin, then relaxed each glass's atoms and volume at 0 K. Springs kept the hot anions from pairing. So fast a quench leaves more disorder than a real glass has, and the composition may really crystallise or unmix.", "cell": "Number 3 of 6. One cell's values scatter about the glass's.", "atoms_in_the_cell": {"O": 70, "Ta": 21, "Ti": 2, "Y": 9}, "structure": {"method": "A learned potential's quench, last relaxed in r²SCAN+rVV10 by our DFT code.", "cubic_cell_side_angstrom": 11.306, "positions_angstrom": {"O": [[0.94, 1.92, 0.8], [7.42, 8.98, 2.56], [10.11, 9.12, 1.39], [2.09, 3.39, 3.45], [1.36, 9.68, 3.82], [0.14, 4.87, 5.06], [9.22, 1.86, 6.48], [7.51, 3.36, 1.7], [8.91, 5.5, 9.69], [5.53, 7.08, 2.3], [1.21, 9.52, 0.73], [5.5, 8.99, 4.36], [5.13, 9.86, 1.47], [9.77, 5.31, 1.13], [9.27, 10.19, 7.48], [5.38, 1.06, 9.68], [5.81, 6.17, 9.69], [11.23, 0.11, 10.35], [3.29, 8.84, 9.17], [6.79, 10.8, 7.22], [7.63, 8.21, 8.74], [2.74, 6.09, 8.59], [10.59, 0.94, 4.15], [11.1, 7.38, 11.07], [10.31, 7.39, 6.76], [10.69, 7.33, 3.84], [9.25, 9.52, 10.31], [8.98, 3.7, 4.32], [8.01, 8.16, 5.02], [10.38, 10.0, 5.09], [0.66, 9.17, 9.05], [5.93, 1.23, 0.99], [9.69, 2.59, 10.4], [3.52, 3.37, 8.58], [7.26, 0.11, 3.91], [3.96, 7.34, 11.18], [5.54, 3.38, 10.9], [7.4, 10.61, 0.38], [3.49, 3.04, 5.44], [1.74, 4.29, 7.14], [3.5, 11.18, 11.3], [10.62, 3.35, 2.47], [5.24, 2.67, 3.48], [10.02, 4.18, 7.23], [5.61, 6.42, 4.96], [1.99, 8.29, 6.68], [2.6, 6.05, 5.2], [1.57, 0.79, 3.0], [1.92, 6.06, 1.73], [4.86, 1.52, 7.32], [8.12, 0.69, 9.4], [0.32, 5.65, 9.02], [4.35, 4.77, 1.73], [4.37, 0.14, 3.36], [3.57, 2.24, 1.69], [7.77, 7.44, 0.13], [3.01, 0.09, 8.52], [1.09, 2.49, 9.03], [4.92, 7.46, 7.51], [0.72, 2.4, 5.73], [4.01, 9.94, 6.77], [6.75, 3.5, 8.31], [1.08, 10.97, 6.72], [3.03, 8.21, 2.51], [9.75, 0.77, 1.45], [5.78, 10.02, 9.53], [7.95, 5.94, 3.16], [2.95, 4.56, 10.72], [2.68, 0.7, 5.15], [0.46, 4.16, 10.91]], "Ta": [[11.18, 9.54, 10.71], [5.94, 10.37, 3.2], [0.88, 11.17, 4.79], [3.8, 6.73, 1.57], [2.13, 9.75, 7.91], [4.99, 11.07, 7.94], [1.86, 4.37, 9.28], [4.16, 7.15, 9.14], [8.01, 10.17, 8.74], [10.33, 3.3, 5.67], [6.68, 7.25, 3.8], [10.52, 5.66, 10.67], [8.83, 4.4, 2.55], [5.24, 2.86, 9.11], [11.1, 1.57, 2.37], [1.98, 4.31, 5.21], [8.33, 9.05, 0.89], [5.28, 3.08, 1.59], [3.46, 1.93, 3.81], [9.85, 8.2, 5.2], [5.29, 11.01, 11.19]], "Ti": [[0.09, 1.93, 10.47], [7.48, 6.76, 9.74]], "Y": [[2.84, 10.38, 1.93], [8.75, 2.84, 8.4], [8.6, 11.3, 5.64], [3.99, 7.86, 5.65], [0.72, 7.86, 2.22], [8.1, 1.43, 0.24], [2.03, 3.93, 1.27], [0.86, 6.43, 7.03], [2.46, 1.82, 7.17]]}}, "density": {"method": "The volume that VASP's r²SCAN+rVV10 gave after the learned potential's quench.", "known_error": "It was 4% from the measured density (root mean square) in 45 oxide glasses and dense films.", "g_per_cm3": 6.68}, "thermal_conductivity": {"method": "Calculated by the harmonic theory of Allen and Feldman, in r²SCAN+rVV10 without spin, by our plane-wave PAW DFT code. That relaxed the cell's atoms again at its volume, to 0.003 eV/Å, and found its force constants by perturbation theory, at 500 eV and Γ. They were interpolated to 4×4×4 wavevectors, with the long-ranged forces of the Born charges. A mode's diffusivity sums its couplings to the others by the heat flux, and we gave that sum's delta function a Gaussian's standard deviation of 1.1 meV, which is four spacings of the lower half of the modes. The modes have Bose–Einstein statistics, and the structure is frozen at every temperature. Anharmonicity, the long free paths of sound waves, any electrons' heat and a film's interfaces are left out.", "known_error": "It usually reads low, and it failed its check on films. For about 55 bulk oxide glasses at room temperature, it gave a median 0.8 of the measured value, and 0.65 to 1.1 for eight in ten. About a quarter of those were measured as diffusivities, which we multiplied by our own heat capacities. For 19 oxide and nitride films the median was 0.8 too, but that range was 0.5 to 1.6, and it predicted the changes between one laboratory's films no better than assuming none. In–Zn and In–Ga–Zn oxides read 0.45 to 0.75, and no oxide of Hf or Zr could be checked. Other temperatures are nearly unchecked, and the cold values can be much lower still, as Si₃N₄'s was at 100 K.", "cautions": ["Some of these results are doubtful; see the notes after them."], "at_300_k_w_per_m_k": 0.672, "along_x_y_and_z_at_300_k_w_per_m_k": [0.717, 0.656, 0.643], "by_temperature_w_per_m_k": {"100 K": 0.361, "150 K": 0.479, "200 K": 0.564, "250 K": 0.626, "300 K": 0.672, "400 K": 0.732, "500 K": 0.767, "600 K": 0.789}, "notes_on_the_results": {"cautions": ["In this cell, some interpolated modes away from Γ are imaginary, and are left out."]}}, "dielectric_response": {"method": "Perturbation theory in r²SCAN+rVV10 by our DFT code, on a shifted 2×2×2 mesh, with the ions' part from the harmonic modes at Γ. One soft mode can dominate that part in a cell.", "known_error": "These weren't themselves checked against measurements. In 356 oxide cells both constants were a median 2% above those of a method in VASP, whose static constant erred by about 25% against measured oxides. That one was 1.6 to 1.8 times too high for five of nine films with much La or Zr, and only 0.4 to 0.6 of the four highest measured constants, those of Nb₂O₅, SrTa₂O₆, LaLuO₃ and a bismuth borate.", "electronic_dielectric_constant": 3.98, "static_dielectric_constant": 16.1, "mean_born_charges_e": {"O": -2.33, "Ta": 5.63, "Ti": 4.43, "Y": 4.0}}, "run_times": ["r²SCAN+rVV10 relaxation, perturbation theory with a field and Allen–Feldman sums in our DFT code (102 atoms): 726 s on 16 vCPUs (AMD EPYC)."]}